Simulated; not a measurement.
{"formula": "C3H3O3F4", "space_group": "C2/c", "property": "orbital make-up of the electronic states", "method": {"name": "r²SCAN+rVV10, with Löwdin's projections of the states", "program": "our DFT code", "known_error": "In our tests on 61 crystals, our DFT code and VASP agreed within 0.05 eV on a centre and 1 point on a share nine times in ten, but another choice of orbitals often changes a share by 10 to 60% of itself, and typically moves a centre by 0.1 eV, or by 0.3 for an early metal's d and 0.7 for a metal's p."}, "notes": ["Our DFT code projects the states on free atoms' orbitals, made orthogonal by Löwdin's method, and our own script averages over energy, so counts and shares are approximate.", "A shell's centre is the mean energy of the middle 80% of its filled states, over all its element's atoms, and its marks are the means around their 10% and 90% points. Its count includes its share of the bonds, so a formally empty shell has one too.", "Energies are from the valence-band top, and states are counted down to −12 eV. A shell may have gaps between its marks, so its centre is a mean and needn't be a level. Weight in a distant band can pull a mark far out, and the centre too.", "The shares of the highest filled and the lowest empty state are means over any states that are degenerate with them. Those within 0.3 eV can differ, since a flatter band nearby can outweigh that state.", "The rest of the states lies in shells that aren't named, such as most elements' outer s, or in no orbital, as between the atoms.", "The remaining notes are on the crystal's structure and ground state.", "In a crystal of molecules, the gap in r²SCAN+rVV10 was typically 35 to 45% narrower than by G₀W₀ in our tests."], "caution": "Some of these results are doubtful; see the notes after them.", "values": {"filled_shells": {"C 2p": {"electrons_per_atom": 1.8, "centre_eV": -6.57, "lower_mark_eV": -10.4, "upper_mark_eV": -1.8}, "H 1s": {"electrons_per_atom": 0.4, "centre_eV": -6.74, "lower_mark_eV": -9.0, "upper_mark_eV": -3.6}, "O 2p": {"electrons_per_atom": 4.8, "centre_eV": -3.22, "lower_mark_eV": -7.4, "upper_mark_eV": -0.6}, "F 2p": {"electrons_per_atom": 5.3, "centre_eV": -4.74, "lower_mark_eV": -8.4, "upper_mark_eV": -2.7}}, "shares_within_0.3_eV_of_the_valence_band_top_percent": {"O 2p": 52, "C 2p": 23, "F 2p": 21, "H 1s": 1, "the rest": 3}, "shares_within_0.3_eV_of_the_conduction_band_bottom_percent": {"C 2p": 54, "O 2p": 34, "F 2p": 5, "the rest": 8}, "shares_of_the_highest_filled_state_percent": {"O 2p": 56, "C 2p": 22, "F 2p": 19, "the rest": 3}, "shares_of_the_lowest_empty_state_percent": {"C 2p": 54, "O 2p": 33, "F 2p": 5, "the rest": 8}}, "structure": {"cell": {"a": 21.492, "b": 4.917, "c": 10.657, "beta": 111.86}, "sites": [["C", "8f", 0.0249, 0.2197, 0.325], ["C", "8f", 0.0984, 0.2806, 0.3415], ["C", "8f", 0.1491, 0.2025, 0.4835], ["H", "8f", 0.1774, 0.287, 0.675], ["H", "8f", 0.2086, 0.1177, 0.8589], ["H", "8f", 0.2444, 0.151, 0.1535], ["O", "8f", 0.1405, 0.3399, 0.5779], ["O", "8f", 0.1917, 0.0285, 0.4949], ["O", "8f", 0.2265, 0.2024, 0.7961], ["F", "8f", 0.0052, 0.4092, 0.3929], ["F", "8f", 0.0237, 0.0262, 0.8802], ["F", "8f", 0.1049, 0.4515, 0.8213], ["F", "8f", 0.1127, 0.8612, 0.7469]], "relaxed_in": "r²SCAN+rVV10", "starting_structure": "a measured one from the Crystallography Open Database"}, "ground_state": {"method": "r²SCAN+rVV10", "program": "our DFT code", "energy_above_hull_meV_per_atom": 175, "magnetic_order": "none"}, "notes_on_the_results": {"notes": ["What a shell has below the lowest energy that is counted, as in the 2s bands of N, O and F, is left out, so its count can be short. That limit may run through a band here, so the marks and centres of C 2p may depend on it.", "The remaining notes are on the crystal's structure and ground state.", "Its volume ends 9% smaller and its cell's b ends 6% shorter than in the measured structure from which it began. The calculation leaves out thermal and zero-point expansion."]}, "run_times": {"this_property": ["Our DFT code, r²SCAN+rVV10 single point with density of states (52 atoms, 108 k-points, 864-point k-mesh for the density of states): 4.5 min on 16 vCPUs (Intel Xeon)."]}}